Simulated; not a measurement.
{"material": "amorphous Al₂O₃", "defect": "Hf in place of Al", "method": "These results are calculated by density functional theory, in the hybrid HSE06 unless a key names another functional. The film is modelled by 6 periodic cells, with no surface, which were chosen from 8 for a low energy and a wide gap. First the learned potential PET-MAD-S 1.6 quenched them from the melt at about 60 K/ps, with springs to keep hot anions from pairing. r²SCAN then aged each by keeping whichever of over 100 local disturbances lowered it, and r²SCAN+rVV10 relaxed it to zero stress. Plain r²SCAN then relaxed its atoms once more. Each site is a random Al atom of a cell. The film only relaxes about the defect, and isn't melted or annealed with it, so an impurity that was there during growth may be bonded otherwise. Our plane-wave PAW DFT code relaxed each charge at fixed volume and spin, first in r²SCAN (500 eV) from distorted starts and from the neighbouring charges' structures, and then in HSE06 (450 eV) from the best of those, at the k-point (¼, ¼, ¼), with Γ too for the band edges. Spin–orbit coupling and zero-point motion are left out. Charged cells have Kumagai and Oba's correction, and vertical levels that of Gake et al., both in our own code, with the film's dielectric constants from perturbation theory in r²SCAN, at Γ in one to three of its cells.", "known_error": "In our tests, mostly on vacancies, H and main-group guests in oxides and nitrides, a site's thermodynamic level in HSE06 moved by 0.05 eV in VASP at the same structures (root mean square), by 0.2 in a cell four times as large, and by 0.2 with 60% more starts, which moved a mean of six sites by 0.1. Most hardly moved, and a few by 1 eV or more. Those starts moved HSE06's vertical levels by 0.4 eV, and formation energies in both HSE06 and r²SCAN by 0.2, apart from two sites in Si₃N₄. Where we compared them, HSE06's gaps of such cells lay from about 1.5 eV under measured ones (SiO₂ and AlN) to about 1 over (Nb₂O₅), so whether a level near an edge is in a real film's gap isn't settled.", "check_against_measurements": "In HSE06, eleven vertical levels in amorphous oxides were 0.9 eV from measured absorption, photoemission and detrapping energies (root mean square), which misses our bar of 0.6, though an absorption also has the attraction that these leave out. The error in a change was 1.2 eV, against 2.1 for predicting none. HSE06's thermodynamic levels in two silicate glasses failed against redox potentials in melts: under 80% of pairs were in order, and changes were worse than predicting none. A melt compensates each charge and these cells don't, and the errors follow the defect's charge, by about 1 eV for each unit.", "definitions": "A level is the Fermi level at which two relaxed charges are equal in energy, whatever barrier lies between them. A vertical level keeps the atoms of its first charge, and has no attraction between electron and hole. Each method's edges are its own highest filled and lowest empty levels of the same cell with nothing added. They can be tail states, and they and the film's own traps can lie on the miscoordinated atoms that a fast quench leaves. U is the level at which a charge gains an electron less that at which it loses one. It is given only at sites where every carrier is on or beside the defect, and the spin on the Hf changes in both steps with no bond between anions made or broken, so its mean needn't be the difference of the mean levels. A carrier counts as spread if under about half of it lies in a sphere of 15 atoms' volume. So small a cell can't hold a shallow, hydrogen-like state. A state with no unpaired electron is spin-restricted. Each method has its own state of each charge, which is the lowest that it found, except that one with a spread carrier has to be 0.7 eV lower to count, and one with a carrier trapped elsewhere 0.5 eV. Charges that weren't tried can be lower, as the film itself can trap further carriers. A bond is any contact within 0.45 Å of the covalent radii's sum that no third atom bridges at over 80°. Formation energies have the Fermi level at the method's own valence edge, and exchange atoms with hcp Hf and fcc Al. They leave out what the glass itself gained, where undoing the defect shows a gain. If the Hf held all the change, its formal valence would be the charge plus 3. An atom's spin or share is that in its Voronoi cell.", "charges_tried": ["+1", "0", "−1"], "site": "4 of 6", "place_angstrom": [7.58, 2.14, 2.01], "bonds_of_the_Al_that_was_there_in_r2scan": "O at 1.77, O at 1.78, O at 1.82, O at 1.90, O at 1.92 Å", "the_host_cells_atoms_by_number_of_bonds_in_r2scan": {"Al": {"4": 21, "5": 19, "6": 4}, "O": {"2": 3, "3": 55, "4": 8}}, "structure_before_relaxing_made_from_the_r2scan_host": {"lattice_angstrom": [[10.424, -0.027, -0.093], [-0.027, 10.313, 0.183], [-0.093, 0.183, 10.787]], "positions_angstrom": {"Al1": [9.85, 7.89, 7.23], "Al2": [8.38, 10.27, 3.46], "Al3": [8.18, 6.14, 5.24], "Al4": [0.93, 5.05, 7.98], "Al5": [5.69, 5.9, 3.45], "Al6": [1.79, 2.8, 6.66], "Al7": [2.08, 7.62, 9.2], "Al8": [0.08, 8.21, 1.06], "Al9": [9.79, 3.28, 1.02], "Al10": [8.71, 2.98, 4.95], "Al11": [10.12, 2.55, 9.22], "Al12": [8.47, 6.77, 2.45], "Al13": [10.08, 0.54, 0.66], "Al14": [3.24, 4.98, 10.33], "Al15": [7.33, 9.26, 1.21], "Al16": [2.07, 2.69, 1.3], "Al17": [3.7, 8.1, 3.71], "Al18": [0.57, 10.31, 8.27], "Al19": [4.55, 8.71, 7.82], "Al20": [1.11, 3.77, 4.0], "Al21": [7.0, 4.53, 1.14], "Al22": [7.27, 2.22, 7.83], "Al23": [0.56, 6.94, 4.16], "Al24": [3.09, 0.66, 7.78], "Al25": [1.94, 8.87, 6.0], "Al26": [5.42, 0.74, 9.89], "Al27": [2.8, 9.81, 0.2], "Al28": [8.32, 0.25, 6.35], "Al29": [4.83, 7.76, 10.85], "Al30": [5.78, 5.76, 9.36], "Al31": [1.36, 9.85, 2.83], "Al32": [8.49, 5.01, 8.98], "Al33": [4.83, 2.98, 2.82], "Al34": [5.96, 4.3, 5.68], "Al35": [8.29, 9.9, 9.42], "Al36": [4.92, 10.07, 2.38], "Al37": [0.58, 5.84, 0.12], "Al38": [6.44, 8.54, 5.09], "Al39": [7.16, 7.53, 7.83], "Al40": [3.32, 6.19, 6.44], "Al41": [2.79, 5.4, 2.52], "Al42": [4.75, 3.17, 8.2], "Al43": [2.83, 1.24, 3.98], "O44": [5.56, 4.17, 3.92], "O45": [1.97, 10.01, 4.57], "O46": [4.52, 1.31, 3.33], "O47": [7.72, 4.46, 5.35], "O48": [6.88, 5.97, 2.14], "O49": [10.33, 3.52, 5.09], "O50": [4.58, 10.24, 8.76], "O51": [5.96, 8.41, 6.79], "O52": [3.22, 9.2, 2.4], "O53": [8.24, 1.85, 3.64], "O54": [3.39, 2.39, 7.51], "O55": [9.81, 0.73, 9.14], "O56": [4.82, 5.53, 5.99], "O57": [9.09, 9.28, 0.43], "O58": [5.7, 8.5, 1.32], "O59": [8.51, 8.28, 8.72], "O60": [3.24, 8.37, 10.4], "O61": [0.69, 3.5, 2.28], "O62": [7.19, 5.14, 10.3], "O63": [3.4, 7.29, 7.88], "O64": [0.7, 7.7, 10.39], "O65": [2.95, 3.34, 10.73], "O66": [8.33, 1.98, 6.3], "O67": [3.35, 9.64, 6.79], "O68": [8.52, 3.22, 8.68], "O69": [0.81, 8.07, 2.81], "O70": [9.85, 5.92, 7.98], "O71": [3.28, 3.71, 2.51], "O72": [7.43, 0.41, 7.87], "O73": [9.67, 6.57, 1.18], "O74": [8.33, 7.39, 6.39], "O75": [7.07, 5.76, 8.03], "O76": [0.75, 3.31, 8.11], "O77": [4.43, 4.73, 8.86], "O78": [4.77, 5.8, 0.14], "O79": [2.07, 4.93, 6.65], "O80": [6.86, 10.19, 10.44], "O81": [9.73, 9.74, 6.96], "O82": [2.08, 0.24, 9.22], "O83": [9.32, 6.28, 3.92], "O84": [8.41, 3.87, 1.92], "O85": [2.13, 5.55, 0.95], "O86": [8.74, 1.76, 0.73], "O87": [8.11, 8.49, 2.66], "O88": [1.13, 9.77, 0.95], "O89": [5.97, 3.09, 6.9], "O90": [7.7, 9.79, 5.05], "O91": [1.84, 5.76, 9.33], "O92": [1.09, 8.53, 7.98], "O93": [2.3, 2.68, 4.87], "O94": [6.9, 0.36, 2.12], "O95": [0.58, 2.12, 0.19], "O96": [2.08, 1.26, 2.37], "O97": [9.89, 4.59, 10.34], "O98": [0.5, 7.74, 5.73], "O99": [5.18, 9.02, 3.98], "O100": [2.96, 7.53, 5.2], "O101": [1.43, 1.04, 6.93], "O102": [5.89, 2.27, 9.2], "O103": [5.72, 7.63, 9.23], "O104": [1.58, 5.5, 3.81], "O105": [10.02, 0.15, 2.51], "O106": [4.37, 0.39, 0.47], "O107": [6.69, 6.85, 4.54], "O108": [6.06, 3.04, 1.57], "O109": [4.11, 6.49, 2.99], "Hf110": [7.58, 2.14, 2.01]}}, "gap_in_hse06_ev": 5.44, "gap_in_r2scan_ev": 4.34, "levels": [{"charges": "+1/0", "above_valence_edge_in_hse06_ev": 5.0, "below_conduction_edge_in_hse06_ev": 0.44, "above_valence_edge_in_r2scan_ev": 4.09}, {"charges": "0/−1", "above_valence_edge_in_hse06_ev": 4.43, "below_conduction_edge_in_hse06_ev": 1.01, "above_valence_edge_in_r2scan_ev": 3.71, "notes_on_hse06": ["Here a carrier lies mainly on the film's atoms beyond the defect's first neighbours at charge −1, in a trap that the film has anyway or that the defect made."]}, {"charges": "+1/−1", "above_valence_edge_in_hse06_ev": 4.72, "below_conduction_edge_in_hse06_ev": 0.72, "above_valence_edge_in_r2scan_ev": 3.9, "notes_on_hse06": ["Here a carrier lies mainly on the film's atoms beyond the defect's first neighbours at charge −1, in a trap that the film has anyway or that the defect made."]}], "vertical_levels": [{"from_charge": "0", "to_charge": "+1", "above_valence_edge_in_hse06_ev": 3.01, "below_conduction_edge_in_hse06_ev": 2.42}], "states_in_hse06": [{"charge": "+1", "unpaired_electrons": 0, "lowest_of_the_charges_tried_at_fermi_levels": "below 4.72 eV", "formation_energy_in_r2scan_ev": -2.06, "correction_included_in_hse06_ev": 0.54, "bonds_of_the_added_Hf": "O at 2.00, O at 2.05, O at 2.08, O at 2.11, O at 2.23, O at 2.27, O at 2.60 Å", "unpaired_electrons_tried_in_either_method": [0], "starts": {"HSE06": 1, "r²SCAN": 9}, "largest_force_ev_per_angstrom": 0.026, "relaxed_positions_of_atoms_that_moved_over_0.15_angstrom": {"Al5": [5.66, 5.76, 3.58], "Al6": [1.68, 2.72, 6.58], "Al9": [9.49, 3.32, 1.1], "Al10": [8.86, 2.98, 5.21], "Al12": [8.37, 6.76, 2.56], "Al13": [9.99, 0.61, 0.76], "Al16": [1.74, 2.95, 1.31], "Al17": [3.7, 8.04, 3.51], "Al21": [6.67, 4.76, 1.0], "Al25": [2.07, 9.0, 5.76], "Al30": [5.75, 5.78, 9.21], "Al33": [4.17, 2.35, 1.35], "Al34": [6.07, 4.19, 5.55], "Al37": [0.44, 5.82, 0.32], "Al40": [3.36, 6.19, 6.28], "Al43": [3.01, 1.49, 3.72], "O44": [6.02, 3.97, 3.78], "O45": [2.21, 10.19, 4.4], "O46": [4.66, 1.36, 2.91], "O47": [7.88, 4.45, 5.51], "O48": [6.73, 6.11, 2.13], "O49": [10.52, 3.41, 5.34], "O52": [3.29, 9.21, 2.2], "O53": [8.35, 1.89, 3.89], "O56": [4.8, 5.43, 5.53], "O61": [0.39, 3.47, 2.44], "O62": [7.14, 5.31, 10.22], "O64": [0.82, 7.6, 10.62], "O65": [3.01, 3.23, 10.84], "O66": [8.42, 1.94, 6.48], "O71": [3.18, 3.55, 2.51], "O73": [9.63, 6.62, 1.33], "O84": [8.07, 4.03, 1.88], "O85": [1.98, 5.16, 0.98], "O86": [8.59, 1.77, 1.05], "O92": [0.99, 8.49, 8.23], "O95": [0.4, 2.25, 0.22], "O96": [2.18, 1.36, 2.13], "O97": [9.74, 4.67, 10.44], "O98": [0.6, 7.9, 5.73], "O100": [2.99, 7.56, 5.04], "O106": [4.41, 0.62, 0.42], "O108": [5.7, 3.25, 1.14], "Hf110": [7.01, 2.38, 2.49]}}, {"charge": "0", "unpaired_electrons": 1, "carriers": "on or beside the defect", "formation_energy_in_r2scan_ev": 2.03, "bonds_of_the_added_Hf": "O at 2.05, O at 2.13, O at 2.14, O at 2.17, O at 2.18, O at 2.31 Å", "atoms_with_most_spin": [{"atom": "Hf110", "spin": 0.47}, {"atom": "Al34", "spin": 0.11, "from_the_added_atom_angstrom": 3.2, "bonds": "O at 1.73, O at 1.76, O at 1.79, O at 1.86 Å"}], "other_minima": [{"uncorrected_energy_over_this_in_hse06_ev": 0.25, "unpaired_electrons": 1}], "unpaired_electrons_tried_in_either_method": [1], "starts": {"HSE06": 2, "r²SCAN": 12}, "largest_force_ev_per_angstrom": 0.015, "relaxed_positions_of_atoms_that_moved_over_0.15_angstrom": {"Al6": [1.65, 2.73, 6.61], "Al9": [9.44, 3.17, 1.19], "Al10": [8.82, 2.97, 5.14], "Al16": [1.76, 2.95, 1.32], "Al17": [3.64, 8.09, 3.55], "Al21": [6.78, 4.59, 1.1], "Al25": [2.05, 9.0, 5.79], "Al33": [4.17, 2.33, 1.34], "Al34": [5.98, 4.15, 5.47], "Al36": [5.04, 9.96, 2.35], "Al37": [0.45, 5.75, 0.31], "Al41": [2.82, 5.24, 2.56], "Al43": [2.99, 1.5, 3.73], "O44": [5.79, 4.19, 3.69], "O45": [2.21, 10.17, 4.4], "O46": [4.66, 1.36, 2.94], "O48": [6.84, 6.1, 2.05], "O49": [10.47, 3.43, 5.34], "O52": [3.3, 9.23, 2.2], "O53": [8.48, 1.82, 3.79], "O56": [4.77, 5.4, 5.74], "O61": [0.39, 3.41, 2.46], "O64": [0.84, 7.53, 10.62], "O65": [3.06, 3.23, 10.85], "O66": [8.4, 1.95, 6.43], "O69": [0.97, 8.1, 2.86], "O71": [3.17, 3.53, 2.54], "O84": [8.05, 3.83, 2.06], "O85": [1.97, 5.11, 1.01], "O92": [0.97, 8.49, 8.25], "O94": [6.88, 0.31, 2.26], "O96": [2.22, 1.34, 2.12], "O97": [9.72, 4.57, 10.5], "O98": [0.58, 7.91, 5.74], "O106": [4.42, 0.61, 0.43], "O108": [5.7, 3.2, 1.23], "Hf110": [6.73, 2.38, 2.91]}}, {"charge": "−1", "unpaired_electrons": 0, "carriers": "some trapped elsewhere in the film", "lowest_of_the_charges_tried_at_fermi_levels": "above 4.72 eV", "formation_energy_in_r2scan_ev": 5.74, "correction_included_in_hse06_ev": -0.01, "bonds_of_the_added_Hf": "O at 2.00, O at 2.04, O at 2.06, O at 2.07, O at 2.11, O at 2.12 Å", "shortest_new_or_shortened_unbridged_contacts_between_the_films_cations": ["Al5–Al33 at 2.82 Å"], "trapped_pairs": [{"what": "a pair of electrons", "mainly_on": [{"atom": "Al5", "share": 0.32, "from_the_added_atom_angstrom": 4.2, "bonds": "O at 1.79, O at 1.83, O at 1.85, Al at 2.82 Å"}, {"atom": "Al33", "share": 0.17, "from_the_added_atom_angstrom": 2.8, "bonds": "O at 1.80, O at 1.82, O at 1.82, O at 1.97, Al at 2.82 Å"}]}], "other_minima": [{"uncorrected_energy_over_this_in_hse06_ev": 0.62, "unpaired_electrons": 0, "carriers": "on or beside the defect"}, {"uncorrected_energy_over_this_in_hse06_ev": 0.64, "unpaired_electrons": 2}, {"uncorrected_energy_over_this_in_hse06_ev": 1.33, "unpaired_electrons": 2}], "unpaired_electrons_tried_in_either_method": [0, 2], "starts": {"HSE06": 5, "r²SCAN": 20}, "largest_force_ev_per_angstrom": 0.018, "relaxed_positions_of_atoms_that_moved_over_0.15_angstrom": {"Al5": [5.5, 6.01, 3.29], "Al9": [9.62, 3.36, 1.05], "Al10": [8.94, 2.99, 5.14], "Al16": [1.91, 2.73, 1.36], "Al17": [3.49, 8.34, 3.76], "Al20": [1.31, 3.72, 3.95], "Al21": [6.71, 4.73, 1.11], "Al25": [1.99, 8.73, 6.07], "Al33": [4.71, 3.34, 2.93], "Al34": [6.04, 4.03, 5.49], "Al40": [3.42, 6.07, 6.4], "O44": [6.07, 2.96, 4.08], "O45": [2.21, 9.82, 4.48], "O46": [4.42, 1.39, 3.04], "O48": [6.83, 6.23, 2.01], "O49": [10.6, 3.44, 5.21], "O52": [3.17, 9.31, 2.24], "O53": [8.59, 1.77, 3.87], "O56": [4.8, 5.2, 5.83], "O61": [0.51, 3.53, 2.32], "O65": [2.85, 3.37, 10.85], "O66": [8.46, 1.99, 6.45], "O71": [2.97, 3.73, 2.72], "O84": [8.21, 4.05, 1.91], "O86": [8.68, 1.79, 0.99], "O93": [2.43, 2.56, 4.9], "O96": [1.9, 1.3, 2.45], "O99": [5.05, 9.16, 3.98], "O108": [5.76, 3.27, 1.44], "O109": [3.95, 6.82, 2.91], "Hf110": [7.26, 2.3, 2.46]}}]}